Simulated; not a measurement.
{"material": "amorphous Si₇₄Ta₂₆ oxide", "family": "silicate, aluminate and oxynitride glasses", "design": {"Al": 0, "Mg": 0, "Sr": 0, "La": 0, "Y": 0, "Sc": 0, "Ta": 26, "Ti": 0, "nitrogen": 0}, "nominal_atomic_percent": {"Si": 23.64, "Ta": 8.31, "O": 68.05}, "method": "A learned potential (a NEP fitted to r²SCAN) cooled 16 melts of about 400 atoms from 3914 K at 7 K/ps in LAMMPS. Anions were kept from pairing in the melts, and any percentage of N in the name is of the anions. The densities and neighbours are the potential's, at 300 K, over the 16 that stayed amorphous. The mean coordination counts the anions around a cation, which lie within 2.1 Å of Si and 2.6 Å of Ta. The neighbours are counted in the same way. The rest are means over small cells, which the potential quenched faster. r²SCAN in the DFT code relaxed the atoms without spin, in a cell whose volume the potential had set, and HSE06 was run on the result. A gap lies between a cell's highest filled and lowest empty levels at Γ, so tail and defect states count. The formation energy is from the elements' crystals and O₂ and N₂ molecules, with no correction. The quench is many orders of magnitude faster than any real melt's, and the glass has no hydrogen or pores, so a deposited film may be denser or lighter. This composition may crystallise or unmix when it is really melted.", "check_against_measurements": {"summary": "This method's density was compared with 56 measurements on bulk silicate, aluminate and oxynitride glasses, of which 23 were new after the potential's last refit. It was 4% low on average and 11% low at worst, in the only glass with Ta, and a change between two glasses was off by 3.7% (root mean square). Only one glass had Ti, and every one with nitrogen also had Mg, Sr, Sc, Y or La. The number density is the same quantity over the known mean mass, so it has the same errors. No deposited film was compared, and nor was any gap, formation energy or coordination number.", "properties": {"density": {"bar": "met", "least_change_taken_as_resolved": "8%"}, "number density": {"bar": "met", "least_change_taken_as_resolved": "8%"}}}, "density_g_per_cm3": {"mean": 3.433, "standard_error": 0.018}, "atoms_per_nm3": {"mean": 63.487, "standard_error": 0.32}, "mean_coordination": {"mean": 4.291, "standard_error": 0.006}, "formation_energy_ev_per_atom": {"mean": -2.917, "standard_error": 0.004}, "r2scan_gap_ev": {"mean": 4.239, "standard_error": 0.094}, "hse06_gap_ev": {"mean": 5.399, "standard_error": 0.098}, "each_glass_density_g_per_cm3": [3.362, 3.38, 3.444, 3.437, 3.393, 3.491, 3.422, 3.576, 3.473, 3.394, 3.303, 3.371, 3.445, 3.495, 3.562, 3.378], "neighbours": {"Si": {"O": {"number": 4.0, "distance_angstrom": 1.624}}, "Ta": {"O": {"number": 5.12, "distance_angstrom": 1.946}}}, "small_cells": {"asked": 6, "relaxed": 6, "with_hse06": 6, "whose_relaxation_ended_early": 0, "with_crystalline_order": 0}, "run_times": ["a learned potential's quench at 7 K/ps in LAMMPS, 4 melts to a run, 4 runs (397 to 404 atoms): 2,493 to 3,990 s each on 4 vCPUs (AMD EPYC, Intel Xeon).", "a learned potential's quench of 6 small cells in LAMMPS (78 atoms): 181 s on 4 vCPUs (AMD EPYC).", "r²SCAN relaxation, 6 runs (78 to 82 atoms): 32 to 181 s each on 16 vCPUs (AMD EPYC, Intel Xeon).", "r²SCAN single point, 6 runs (78 to 82 atoms): 8 to 17 s each on 16 vCPUs (Intel Xeon).", "HSE06 single point, 6 runs (78 to 82 atoms): 22 to 65 s each on 16 vCPUs (Intel Xeon)."]}